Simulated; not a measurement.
{"material": "amorphous Si₀.₈B₀.₂O₁.₉ on 4H-SiC", "family": "amorphous insulators on GaN and silicon carbide", "design": {"channel": "4H-SiC", "host": "Si", "guest": "B", "share": 0.2, "nitrogen": 0}, "what": "band alignment of amorphous Si₀.₈B₀.₂O₁.₉ on 4H-SiC(0001)", "method": "The line-up is the mean of 10 stacks in r²SCAN, and the insulator's edges are the median of 6 vibrating cells in dielectric-dependent PBE0. All were quenched with the learned potential PET-MAD. The channel's edges are HSE06's, with spin–orbit coupling. The code is our DFT code, but for the channel's lattice and spin–orbit shift and the permittivity, which are VASP's. The interfaces are abrupt, with no interlayer. A stack has a gap if r²SCAN gives it over 0.3 eV at its one k-point. The others are averaged in, and the barriers are unsound if they are the majority. The optical permittivity is from r²SCAN in VASP.", "check_against_measurements": {"summary": "Barriers for holes were compared with 18 photoemission values from three groups, mostly of simple oxides on GaN. A change of insulator within one group's values was 0.63 eV off, against 1.03 eV for predicting no change, but among the metal oxides alone it was hardly better than predicting no change. Barriers for electrons failed the same check (1.6 eV off, no better than no change), and oxynitrides, the interface's own dipole and the other properties are unchecked.", "properties": {"barrier for holes": {"bar": "missed, with an error in a change of 0.63 eV, where 0.5 was allowed and predicting no change gives 1.03", "least_change_taken_as_resolved": "0.65 eV"}}, "failed": {"barrier for electrons": "an error in a change of 1.63 eV, against a bar of 0.50 and 1.60 for predicting no change"}}, "known_limit": "Against 12 measured cases on GaN and SiC, ten of this method's conduction edges were within about 0.8 eV, as often high as low. MgO's was about 3 eV too low, and that of an oxide of Al and Ti 1.5 eV too high. So a change in the barrier for electrons between insulators was no better than predicting none.", "caveats": ["By our own rule, a cell is partly crystallised if its cations' strongest Bragg peak is over half a perfect crystal's. Glassy ones have 0.15 to 0.4 of it, and some lie between.", "The hybrid's gaps of these glasses can miss those of real films by about 2 eV either way. Silica's is 9.9 eV against a measured 8.9 (Afanas'ev and Stesmans, 2000), and MgO's barriers on GaN are 2.3 eV for holes and 0.1 for electrons, against a measured 1.2 and 2.8 (Supardan and colleagues, 2019)."], "against_photoemission": "This very pair wasn't compared. In the check's SiO₂ on 4H-SiC, the insulator's conduction edge over the channel's valence edge is 0.13 eV above one group's measured value, and the barrier for holes is 0.88 eV above one group's measured value. This design may miss by another amount.", "percent_of_stacks_with_a_gap": 80.0, "channel_gap_ev": 3.137, "values": {"electron_barrier_ev": 3.408, "hole_barrier_ev": 3.573, "insulator_gap_ev": 10.118, "density_g_cm3": 2.177, "optical_permittivity": 2.142}, "standard_errors_of_sampling": {"electron_barrier_ev": 0.187, "hole_barrier_ev": 0.19, "insulator_gap_ev": 0.067, "density_g_cm3": 0.024, "optical_permittivity": 0.013}, "partly_crystallised_but_counted_with_the_rest": {"stacks": "0 of 10", "cells_of_the_glass": "0 of 6"}, "definitions": "The barrier for holes is the channel's valence edge less the insulator's, and that for electrons is the insulator's conduction edge less the channel's. By our own rule, the glass's valence edge passes over one filled level for every 20 anions, which in oxides usually puts it 0.2 to 0.7 eV under the highest, and with nitrogen can put it further. Its conduction edge passes over up to as many empty levels that are spread over fewer than ten atoms.", "run_times": ["r²SCAN and HSE06 on the channel's crystal in our DFT code (8 atoms): 8 s on 16 vCPUs (Intel Xeon).", "melt, quench and vibrations of the glass with PET-MAD, 6 runs (116 atoms): 1,017 to 2,958 s each on 4 vCPUs (AMD EPYC, Intel Xeon).", "r²SCAN relaxation of the glass in our DFT code, 6 runs (116 atoms): 87 to 425 s each on 16 vCPUs (AMD EPYC, Intel Xeon).", "levels of the glass in our DFT code, once with HSE06 and twice with dielectric-dependent PBE0, 6 runs (116 atoms): 215 to 599 s each on 16 vCPUs (AMD EPYC, Intel Xeon).", "melt and quench of the insulator on the channel with PET-MAD, 10 runs (296 atoms): 900 to 2,930 s each on 16 vCPUs (AMD EPYC, Intel Xeon).", "r²SCAN relaxation of the stack in our DFT code, 10 runs (392 atoms): 201 to 431 s each on 16 vCPUs (Intel Xeon)."]}